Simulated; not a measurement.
{"series": "Guests on B's site in BN (F-43m)", "what_changes": "the guest", "about": "These values are gathered from the members' own records, and the series may have further members that aren't given here. A pair of members is compared in the methods that have both. The methods disagree on it if two put it in opposite orders, each by more than any stated margin, and it's otherwise too close to tell if one is within that margin. Signs are counted likewise. A percentage is null where the mean size is within the margin. Agreement between methods doesn't show that they're right.", "quantities": [{"quantity": "the donor level, at which it stops being positive, in eV below the conduction-band bottom", "methods_and_checks": ["Each member is one guest atom in a supercell at one k-point, corrected for the cell's size, and usually by a larger cell in r²SCAN, which in narrow gaps has four. With VASP its structures were searched for in PBEsol and relaxed in r²SCAN, with rVV10 where that is named. The hybrids HSE06 and DD-RSH-CAM, in our DFT code, start mainly from those and from each other's, and r²SCAN's levels are set against HSE06's band edges, so the three aren't independent. Spin–orbit coupling is left out. Where an element has several sites, members may be on different ones. A value that isn't settled is left out, and the members' own records have further doubts. On 104 measured levels r²SCAN was 14% of the gap off on average, which passed our mark. It missed on 3d metals on a site and in Ge. On 105 measured levels HSE06 was 13% of the gap off on average, which passed our mark. It missed on 3d metals on a site, on interstitials and in Ge. On 98 measured levels DD-RSH-CAM was 16% of the gap off on average, which passed our mark. It missed on 3d metals on a site, on interstitials, in Ge, on single acceptors, on interstitial hydrogen and on 3d metals. The tests of the method as it's run here weren't blind: the calculation, and our rules for which values count, were refined after results on those cases had been seen, though nothing was fitted to them. In earlier blind tests against measurement, all three passed our mark on hydrogen and missed it on single donors, and r²SCAN passed it on 3d metals and missed it on single acceptors. A level in the gap is never negative, so the tally of signs says nothing here."], "members": [{"member": "Li", "r²SCAN": 5.06, "HSE06": 5.33, "DD-RSH-CAM": 5.63}, {"member": "Be", "note": "None is counted, though there may be one, in each method."}, {"member": "C", "note": "It is (+1/−1) in HSE06 and DD-RSH-CAM.", "r²SCAN": 0.57, "HSE06": 0.64, "DD-RSH-CAM": 0.9}, {"member": "Na", "note": "None is counted, though there may be one, in r²SCAN. It isn't settled in HSE06 and DD-RSH-CAM."}, {"member": "Mg", "note": "It isn't settled in r²SCAN. It has no larger supercell.", "HSE06": 5.66, "DD-RSH-CAM": 6.06}, {"member": "Al", "note": "None was found in each method."}, {"member": "Si", "note": "It is (+1/−1) in DD-RSH-CAM. It isn't settled in r²SCAN and HSE06.", "DD-RSH-CAM": 0.3}, {"member": "P", "r²SCAN": 1.2, "HSE06": 1.42, "DD-RSH-CAM": 1.65}, {"member": "K", "note": "HSE06 isn't given the part of the larger supercell's change that it has already gained.", "r²SCAN": 3.88, "HSE06": 4.11, "DD-RSH-CAM": 4.29}, {"member": "Sc", "note": "It rests on a trapped carrier's orbital in r²SCAN. None was found in HSE06.", "r²SCAN": 5.62, "DD-RSH-CAM": 6.33}, {"member": "Ti", "r²SCAN": 2.14, "HSE06": 2.54, "DD-RSH-CAM": 2.93}, {"member": "V", "r²SCAN": 3.54, "HSE06": 3.88, "DD-RSH-CAM": 4.48}, {"member": "Mn", "r²SCAN": 3.5, "HSE06": 4.04, "DD-RSH-CAM": 4.92}, {"member": "Fe", "r²SCAN": 3.54, "HSE06": 4.33, "DD-RSH-CAM": 6.35}, {"member": "Co", "r²SCAN": 4.18, "HSE06": 4.8, "DD-RSH-CAM": 5.99}, {"member": "Ni", "r²SCAN": 4.97, "HSE06": 5.63, "DD-RSH-CAM": 6.37}, {"member": "Cu", "r²SCAN": 4.63, "HSE06": 5.03, "DD-RSH-CAM": 5.57}, {"member": "Ga", "note": "None was found in each method."}, {"member": "Ge", "note": "A hydrogen-like model gives it in HSE06. It isn't settled in r²SCAN.", "HSE06": 0.11, "DD-RSH-CAM": 0.13}, {"member": "As", "r²SCAN": 1.37, "HSE06": 1.48, "DD-RSH-CAM": 1.66}, {"member": "Y", "note": "It rests on a trapped carrier's orbital in r²SCAN.", "r²SCAN": 5.16, "HSE06": 5.5, "DD-RSH-CAM": 5.82}, {"member": "Zr", "r²SCAN": 0.92, "HSE06": 1.1, "DD-RSH-CAM": 1.38}, {"member": "Nb", "r²SCAN": 2.26, "HSE06": 2.42, "DD-RSH-CAM": 2.79}, {"member": "Mo", "r²SCAN": 1.77, "HSE06": 2.08, "DD-RSH-CAM": 2.34}, {"member": "Ru", "r²SCAN": 2.26, "HSE06": 2.5, "DD-RSH-CAM": 2.82}, {"member": "Rh", "r²SCAN": 3.17, "HSE06": 3.46, "DD-RSH-CAM": 3.83}, {"member": "Pd", "r²SCAN": 4.17, "HSE06": 4.53, "DD-RSH-CAM": 4.98}, {"member": "Ag", "note": "None is counted, though there may be one, in r²SCAN. It isn't settled in HSE06 and DD-RSH-CAM. At a charge of +2 the larger supercell gave no usable energy for its lowest state."}, {"member": "Sn", "note": "It isn't settled in r²SCAN and HSE06.", "DD-RSH-CAM": 0.19}, {"member": "Sb", "r²SCAN": 1.02, "HSE06": 1.14, "DD-RSH-CAM": 1.35}, {"member": "La", "r²SCAN": 4.56, "HSE06": 4.97, "DD-RSH-CAM": 5.38}, {"member": "Ce", "r²SCAN": 1.88, "HSE06": 2.17, "DD-RSH-CAM": 2.33}, {"member": "Gd", "note": "It rests on a trapped carrier's orbital in r²SCAN. Its 4f electrons are held in the core.", "r²SCAN": 5.08, "HSE06": 5.45, "DD-RSH-CAM": 5.75}, {"member": "Er", "note": "It rests on a trapped carrier's orbital in r²SCAN. Its 4f electrons are held in the core.", "r²SCAN": 5.2, "HSE06": 5.55, "DD-RSH-CAM": 5.9}, {"member": "Hf", "note": "It isn't settled in r²SCAN.", "HSE06": 0.68, "DD-RSH-CAM": 0.94}, {"member": "Ta", "r²SCAN": 1.73, "HSE06": 1.86, "DD-RSH-CAM": 2.2}, {"member": "W", "r²SCAN": 1.37, "HSE06": 1.59, "DD-RSH-CAM": 1.84}, {"member": "Ir", "r²SCAN": 2.81, "HSE06": 3.04, "DD-RSH-CAM": 3.35}, {"member": "Pt", "r²SCAN": 3.82, "HSE06": 4.02, "DD-RSH-CAM": 4.46}, {"member": "Au", "r²SCAN": 3.9, "HSE06": 4.18, "DD-RSH-CAM": 4.44}, {"member": "Pb", "note": "It isn't settled in r²SCAN.", "HSE06": 0.88, "DD-RSH-CAM": 1.06}, {"member": "Bi", "r²SCAN": 1.82, "HSE06": 1.83, "DD-RSH-CAM": 1.97}], "agreement": {"margin": 0.05, "all methods": {"on_each_member's_sign": {"agree": 35, "disagree": 0}, "on_each_pair's_order": {"agree": 538, "disagree": 30, "too_close_to_tell": 23}}, "HSE06 against DD-RSH-CAM": {"on_each_member's_sign": {"agree": 34, "disagree": 0}, "on_each_pair's_order": {"agree": 527, "disagree": 19, "too_close_to_tell": 15}, "mean_difference": -0.409, "mean_absolute_difference_as_percent_of_the_mean_size": 11.4, "mean_absolute_difference_in_changes_between_members_as_percent_of_their_mean_size": 13.7}, "r²SCAN against DD-RSH-CAM": {"on_each_member's_sign": {"agree": 31, "disagree": 0}, "on_each_pair's_order": {"agree": 416, "disagree": 29, "too_close_to_tell": 20}, "mean_difference": -0.739, "mean_absolute_difference_as_percent_of_the_mean_size": 19.1, "mean_absolute_difference_in_changes_between_members_as_percent_of_their_mean_size": 22.9}}}, {"quantity": "the acceptor level, at which it turns negative, in eV above the valence-band top", "methods_and_checks": ["Each member is one guest atom in a supercell at one k-point, corrected for the cell's size, and usually by a larger cell in r²SCAN, which in narrow gaps has four. With VASP its structures were searched for in PBEsol and relaxed in r²SCAN, with rVV10 where that is named. The hybrids HSE06 and DD-RSH-CAM, in our DFT code, start mainly from those and from each other's, and r²SCAN's levels are set against HSE06's band edges, so the three aren't independent. Spin–orbit coupling is left out. Where an element has several sites, members may be on different ones. A value that isn't settled is left out, and the members' own records have further doubts. On 104 measured levels r²SCAN was 14% of the gap off on average, which passed our mark. It missed on 3d metals on a site and in Ge. On 105 measured levels HSE06 was 13% of the gap off on average, which passed our mark. It missed on 3d metals on a site, on interstitials and in Ge. On 98 measured levels DD-RSH-CAM was 16% of the gap off on average, which passed our mark. It missed on 3d metals on a site, on interstitials, in Ge, on single acceptors, on interstitial hydrogen and on 3d metals. The tests of the method as it's run here weren't blind: the calculation, and our rules for which values count, were refined after results on those cases had been seen, though nothing was fitted to them. In earlier blind tests against measurement, all three passed our mark on hydrogen and missed it on single donors, and r²SCAN passed it on 3d metals and missed it on single acceptors. A level in the gap is never negative, so the tally of signs says nothing here."], "members": [{"member": "Li", "note": "It isn't settled in r²SCAN.", "HSE06": 1.0, "DD-RSH-CAM": 1.44}, {"member": "Be", "note": "It rests on a trapped carrier's orbital in r²SCAN. A spread carrier makes it less sure in HSE06.", "r²SCAN": 0.62, "HSE06": 0.47, "DD-RSH-CAM": 0.61}, {"member": "C", "note": "It is (+1/−1) in HSE06 and DD-RSH-CAM.", "r²SCAN": 5.26, "HSE06": 5.15, "DD-RSH-CAM": 5.65}, {"member": "Mg", "note": "It rests on a trapped carrier's orbital in r²SCAN. It has no larger supercell.", "r²SCAN": 1.3, "HSE06": 0.82, "DD-RSH-CAM": 1.21}, {"member": "Al", "note": "None was found in each method."}, {"member": "Si", "note": "It is (+1/−1) in DD-RSH-CAM. None is counted, though there may be one, in r²SCAN. It isn't settled in HSE06.", "DD-RSH-CAM": 6.24}, {"member": "P", "note": "None is counted, though there may be one, in each method."}, {"member": "K", "note": "It isn't settled in r²SCAN. HSE06 isn't given the part of the larger supercell's change that it has already gained.", "HSE06": 2.1, "DD-RSH-CAM": 2.66}, {"member": "Ca", "note": "It rests on a trapped carrier's orbital in r²SCAN.", "r²SCAN": 1.94, "HSE06": 1.43, "DD-RSH-CAM": 1.92}, {"member": "Sc", "note": "None was found in each method."}, {"member": "Ti", "r²SCAN": 5.56, "HSE06": 5.43, "DD-RSH-CAM": 5.85}, {"member": "V", "r²SCAN": 5.6, "HSE06": 5.45, "DD-RSH-CAM": 5.96}, {"member": "Mn", "r²SCAN": 3.3, "HSE06": 2.88, "DD-RSH-CAM": 3.02}, {"member": "Fe", "r²SCAN": 3.57, "HSE06": 3.23, "DD-RSH-CAM": 4.01}, {"member": "Co", "r²SCAN": 2.67, "HSE06": 2.15, "DD-RSH-CAM": 2.39}, {"member": "Ni", "r²SCAN": 3.15, "HSE06": 2.74, "DD-RSH-CAM": 2.96}, {"member": "Cu", "r²SCAN": 2.33, "HSE06": 1.87, "DD-RSH-CAM": 1.96}, {"member": "Ga", "note": "None was found in each method."}, {"member": "Ge", "note": "None is counted, though there may be one, in each method."}, {"member": "As", "note": "None is counted, though there may be one, in each method."}, {"member": "Sr", "note": "It rests on a trapped carrier's orbital in r²SCAN.", "r²SCAN": 2.3, "HSE06": 1.96, "DD-RSH-CAM": 2.38}, {"member": "Y", "note": "None was found in each method."}, {"member": "Zr", "note": "None was found in each method."}, {"member": "Nb", "note": "None was found in each method."}, {"member": "Mo", "r²SCAN": 5.47, "HSE06": 5.33, "DD-RSH-CAM": 5.82}, {"member": "Ru", "r²SCAN": 4.66, "HSE06": 4.46, "DD-RSH-CAM": 4.89}, {"member": "Rh", "r²SCAN": 3.59, "HSE06": 3.34, "DD-RSH-CAM": 3.66}, {"member": "Pd", "r²SCAN": 3.54, "HSE06": 3.25, "DD-RSH-CAM": 3.72}, {"member": "Sn", "note": "None is counted, though there may be one, in each method."}, {"member": "Sb", "note": "None is counted, though there may be one, in each method."}, {"member": "La", "note": "None was found in each method."}, {"member": "Ce", "note": "None was found in each method."}, {"member": "Gd", "note": "None was found in each method. Its 4f electrons are held in the core."}, {"member": "Er", "note": "None was found in each method. Its 4f electrons are held in the core."}, {"member": "Hf", "note": "None is counted, though there may be one, in each method."}, {"member": "Ta", "note": "None was found in each method."}, {"member": "W", "r²SCAN": 5.73, "HSE06": 5.64, "DD-RSH-CAM": 6.16}, {"member": "Ir", "r²SCAN": 3.88, "HSE06": 3.74, "DD-RSH-CAM": 4.12}, {"member": "Pt", "r²SCAN": 3.8, "HSE06": 3.56, "DD-RSH-CAM": 4.05}, {"member": "Au", "r²SCAN": 2.96, "HSE06": 2.67, "DD-RSH-CAM": 3.13}, {"member": "Pb", "note": "None is counted, though there may be one, in each method."}, {"member": "Bi", "note": "None was found in each method."}], "agreement": {"margin": 0.05, "all methods": {"on_each_member's_sign": {"agree": 22, "disagree": 0}, "on_each_pair's_order": {"agree": 219, "disagree": 4, "too_close_to_tell": 8}}, "HSE06 against DD-RSH-CAM": {"on_each_member's_sign": {"agree": 22, "disagree": 0}, "on_each_pair's_order": {"agree": 220, "disagree": 4, "too_close_to_tell": 7}, "mean_difference": -0.405, "mean_absolute_difference_as_percent_of_the_mean_size": 11.5, "mean_absolute_difference_in_changes_between_members_as_percent_of_their_mean_size": 9.0}, "r²SCAN against DD-RSH-CAM": {"on_each_member's_sign": {"agree": 20, "disagree": 0}, "on_each_pair's_order": {"agree": 179, "disagree": 2, "too_close_to_tell": 9}, "mean_difference": -0.112, "mean_absolute_difference_as_percent_of_the_mean_size": 6.4, "mean_absolute_difference_in_changes_between_members_as_percent_of_their_mean_size": 15.0}}}, {"quantity": "formation energy from the elements at 0 K, with the Fermi level in mid-gap, in eV", "methods_and_checks": ["The guest comes from its element at 0 K, and any atom that it replaces returns to its own, so no compound limits their chemical potentials. The Fermi level is in the middle of HSE06's gap, and each method has its own lowest charge there. The elements have r²SCAN's structures and magnetic orders in each method, but for weak moments and moves worth under 0.05 eV, and any change that r²SCAN found in a larger supercell is added in each. Unless it's noted otherwise, the r²SCAN and rev-vdW-DF2 values are VASP's, shifted by our DFT code's difference from it on single points in r²SCAN. The HSE06 value comes from the same code and supercells as its levels, with no dispersion forces. The rev-vdW-DF2 value comes from single points in VASP on r²SCAN's structures and spins, at each charge within 0.5 eV of the lowest in r²SCAN. HSE06's and rev-vdW-DF2's formation energies haven't been checked against measurements."], "members": [{"member": "Li", "r²SCAN": 4.42, "HSE06": 4.43, "rev-vdW-DF2": 4.39}, {"member": "Be", "r²SCAN": 0.49, "HSE06": 0.49, "rev-vdW-DF2": 0.49}, {"member": "C", "r²SCAN": 4.51, "HSE06": 4.54, "rev-vdW-DF2": 4.38}, {"member": "Na", "r²SCAN": 9.87, "rev-vdW-DF2": 9.85}, {"member": "Mg", "note": "It has no larger supercell.", "r²SCAN": 5.23, "HSE06": 5.28, "rev-vdW-DF2": 5.33}, {"member": "Al", "r²SCAN": 2.34, "HSE06": 2.37, "rev-vdW-DF2": 2.6}, {"member": "Si", "r²SCAN": 2.84, "HSE06": 2.89, "rev-vdW-DF2": 3.16}, {"member": "P", "r²SCAN": 6.13, "HSE06": 6.2, "rev-vdW-DF2": 6.58}, {"member": "K", "note": "HSE06 isn't given the part of the larger supercell's change that it has already gained.", "r²SCAN": 16.42, "HSE06": 16.89}, {"member": "Ca", "note": "The shift of VASP's values is 0.33 eV downwards.", "r²SCAN": 10.2, "HSE06": 10.27, "rev-vdW-DF2": 9.79}, {"member": "Sc", "note": "HSE06's value rests on elemental Sc, and a hybrid is poorly suited to a metal with partly filled d bands. The shift of VASP's values is 0.29 eV downwards.", "r²SCAN": 5.85, "HSE06": 5.8, "rev-vdW-DF2": 5.84}, {"member": "Ti", "note": "HSE06's value rests on elemental Ti, and a hybrid is poorly suited to a metal with partly filled d bands. The shift of VASP's values is 0.26 eV downwards.", "r²SCAN": 5.51, "HSE06": 5.53, "rev-vdW-DF2": 5.77}, {"member": "V", "note": "HSE06's value rests on elemental V, and a hybrid is poorly suited to a metal with partly filled d bands. The shift of VASP's values is 0.28 eV downwards.", "r²SCAN": 5.76, "HSE06": 5.09, "rev-vdW-DF2": 6.36}, {"member": "Mn", "note": "The charge in mid-gap is 0 in r²SCAN, −1 in HSE06, 0 in rev-vdW-DF2. HSE06's value rests on elemental Mn, and a hybrid is poorly suited to a magnetic metal.", "r²SCAN": 6.73, "HSE06": 6.59, "rev-vdW-DF2": 6.67}, {"member": "Fe", "note": "HSE06's value rests on elemental Fe, and a hybrid is poorly suited to a magnetic metal.", "r²SCAN": 7.02, "HSE06": 6.58, "rev-vdW-DF2": 7.55}, {"member": "Co", "note": "HSE06's value rests on elemental Co, and a hybrid is poorly suited to a magnetic metal.", "r²SCAN": 6.78, "HSE06": 5.91, "rev-vdW-DF2": 7.26}, {"member": "Ni", "note": "The charge in mid-gap is 0 in r²SCAN, −1 in HSE06, 0 in rev-vdW-DF2. HSE06's value rests on elemental Ni, and a hybrid is poorly suited to a magnetic metal.", "r²SCAN": 6.89, "HSE06": 6.49, "rev-vdW-DF2": 7.35}, {"member": "Cu", "r²SCAN": 7.84, "HSE06": 7.75, "rev-vdW-DF2": 7.85}, {"member": "Zn", "r²SCAN": 5.83, "HSE06": 5.86, "rev-vdW-DF2": 5.91}, {"member": "Ga", "r²SCAN": 4.71, "HSE06": 4.72, "rev-vdW-DF2": 4.87}, {"member": "Ge", "note": "The shift of VASP's values is 0.34 eV downwards.", "r²SCAN": 6.21, "HSE06": 6.17, "rev-vdW-DF2": 6.51}, {"member": "As", "r²SCAN": 9.85, "HSE06": 9.84, "rev-vdW-DF2": 10.2}, {"member": "Sr", "r²SCAN": 14.56, "rev-vdW-DF2": 14.08}, {"member": "Y", "note": "HSE06's value rests on elemental Y, and a hybrid is poorly suited to a metal with partly filled d bands.", "r²SCAN": 9.84, "HSE06": 9.71, "rev-vdW-DF2": 9.7}, {"member": "Zr", "note": "HSE06's value rests on elemental Zr, and a hybrid is poorly suited to a metal with partly filled d bands.", "r²SCAN": 8.6, "HSE06": 8.6, "rev-vdW-DF2": 8.79}, {"member": "Nb", "note": "HSE06's value rests on elemental Nb, and a hybrid is poorly suited to a metal with partly filled d bands.", "r²SCAN": 10.09, "HSE06": 9.96, "rev-vdW-DF2": 10.37}, {"member": "Mo", "note": "HSE06's value rests on elemental Mo, and a hybrid is poorly suited to a metal with partly filled d bands.", "r²SCAN": 10.41, "HSE06": 10.35, "rev-vdW-DF2": 10.8}, {"member": "Ru", "note": "HSE06's value rests on elemental Ru, and a hybrid is poorly suited to a metal with partly filled d bands. The shift of VASP's values is 0.29 eV downwards.", "r²SCAN": 10.51, "HSE06": 10.2, "rev-vdW-DF2": 10.66}, {"member": "Rh", "note": "HSE06's value rests on elemental Rh, and a hybrid is poorly suited to a metal with partly filled d bands. The shift of VASP's values is 0.20 eV downwards.", "r²SCAN": 11.39, "HSE06": 10.93, "rev-vdW-DF2": 11.37}, {"member": "Pd", "note": "HSE06's value rests on elemental Pd, and a hybrid is poorly suited to a metal with partly filled d bands.", "r²SCAN": 11.98, "HSE06": 11.82, "rev-vdW-DF2": 11.95}, {"member": "Cd", "note": "The shift of VASP's values is 0.42 eV downwards.", "r²SCAN": 11.32, "HSE06": 11.22, "rev-vdW-DF2": 11.12}, {"member": "Sn", "note": "The shift of VASP's values is 0.20 eV downwards.", "r²SCAN": 10.94, "HSE06": 10.86, "rev-vdW-DF2": 10.95}, {"member": "Sb", "r²SCAN": 13.82, "HSE06": 13.76, "rev-vdW-DF2": 14.08}, {"member": "Ba", "note": "HSE06 isn't given the part of the larger supercell's change that it has already gained.", "r²SCAN": 19.46, "HSE06": 19.09, "rev-vdW-DF2": 18.6}, {"member": "La", "note": "HSE06's value rests on elemental La, and a hybrid is poorly suited to a metal with partly filled d bands.", "r²SCAN": 14.14, "HSE06": 13.89, "rev-vdW-DF2": 13.91}, {"member": "Ce", "note": "HSE06's value rests on elemental Ce, and a hybrid is poorly suited to a metal with partly filled d bands.", "r²SCAN": 12.24, "HSE06": 11.61, "rev-vdW-DF2": 12.32}, {"member": "Gd", "note": "The 4f electrons of Gd are held in the core, in the metal too, which may move all these values alike by some tenths of an eV. Its 4f electrons are held in the core.", "r²SCAN": 10.85, "HSE06": 10.88, "rev-vdW-DF2": 10.81}, {"member": "Er", "note": "The shift of VASP's values is 0.20 eV upwards. The 4f electrons of Er are held in the core, in the metal too, which may move all these values alike by some tenths of an eV. Its 4f electrons are held in the core.", "r²SCAN": 9.37, "HSE06": 9.58, "rev-vdW-DF2": 9.5}, {"member": "Hf", "note": "HSE06's value rests on elemental Hf, and a hybrid is poorly suited to a metal with partly filled d bands.", "r²SCAN": 8.13, "HSE06": 8.36, "rev-vdW-DF2": 8.45}, {"member": "Ta", "note": "HSE06's value rests on elemental Ta, and a hybrid is poorly suited to a metal with partly filled d bands. The shift of VASP's values is 0.28 eV downwards.", "r²SCAN": 10.43, "HSE06": 10.45, "rev-vdW-DF2": 10.73}, {"member": "W", "note": "HSE06's value rests on elemental W, and a hybrid is poorly suited to a metal with partly filled d bands. The shift of VASP's values is 0.33 eV downwards.", "r²SCAN": 11.59, "HSE06": 11.65, "rev-vdW-DF2": 11.98}, {"member": "Ir", "note": "The charge in mid-gap is +1 in r²SCAN, 0 in HSE06, 0 in rev-vdW-DF2. HSE06's value rests on elemental Ir, and a hybrid is poorly suited to a metal with partly filled d bands. The shift of VASP's values is 0.33 eV downwards.", "r²SCAN": 13.07, "HSE06": 12.79, "rev-vdW-DF2": 13.07}, {"member": "Pt", "note": "HSE06's value rests on elemental Pt, and a hybrid is poorly suited to a metal with partly filled d bands.", "r²SCAN": 13.32, "HSE06": 13.07, "rev-vdW-DF2": 13.3}, {"member": "Au", "note": "The charge in mid-gap is 0 in r²SCAN, −1 in HSE06, −1 in rev-vdW-DF2.", "r²SCAN": 14.86, "HSE06": 14.71, "rev-vdW-DF2": 14.47}, {"member": "Pb", "r²SCAN": 14.63, "HSE06": 14.53, "rev-vdW-DF2": 14.61}, {"member": "Bi", "note": "The shift of VASP's values is 0.34 eV downwards.", "r²SCAN": 17.26, "HSE06": 17.2, "rev-vdW-DF2": 17.02}], "agreement": {"margin": 0.1, "all methods": {"on_each_member's_sign": {"agree": 46, "disagree": 0}, "on_each_pair's_order": {"agree": 991, "disagree": 13, "too_close_to_tell": 29}}, "rev-vdW-DF2 against r²SCAN": {"on_each_member's_sign": {"agree": 45, "disagree": 0}, "on_each_pair's_order": {"agree": 962, "disagree": 4, "too_close_to_tell": 24}, "mean_difference": 0.0784, "mean_absolute_difference_as_percent_of_the_mean_size": 2.4, "mean_absolute_difference_in_changes_between_members_as_percent_of_their_mean_size": 7.0}, "HSE06 against r²SCAN": {"on_each_member's_sign": {"agree": 44, "disagree": 0}, "on_each_pair's_order": {"agree": 920, "disagree": 5, "too_close_to_tell": 21}, "mean_difference": -0.111, "mean_absolute_difference_as_percent_of_the_mean_size": 1.9, "mean_absolute_difference_in_changes_between_members_as_percent_of_their_mean_size": 5.4}}}, {"quantity": "its charge with the Fermi level in mid-gap", "methods_and_checks": ["Each member is one guest atom in a supercell at one k-point, corrected for the cell's size, and usually by a larger cell in r²SCAN, which in narrow gaps has four. With VASP its structures were searched for in PBEsol and relaxed in r²SCAN, with rVV10 where that is named. The hybrids HSE06 and DD-RSH-CAM, in our DFT code, start mainly from those and from each other's, and r²SCAN's levels are set against HSE06's band edges, so the three aren't independent. Spin–orbit coupling is left out. Where an element has several sites, members may be on different ones. A value that isn't settled is left out, and the members' own records have further doubts. On 104 measured levels r²SCAN was 14% of the gap off on average, which passed our mark. It missed on 3d metals on a site and in Ge. On 105 measured levels HSE06 was 13% of the gap off on average, which passed our mark. It missed on 3d metals on a site, on interstitials and in Ge. On 98 measured levels DD-RSH-CAM was 16% of the gap off on average, which passed our mark. It missed on 3d metals on a site, on interstitials, in Ge, on single acceptors, on interstitial hydrogen and on 3d metals. The tests of the method as it's run here weren't blind: the calculation, and our rules for which values count, were refined after results on those cases had been seen, though nothing was fitted to them. In earlier blind tests against measurement, all three passed our mark on hydrogen and missed it on single donors, and r²SCAN passed it on 3d metals and missed it on single acceptors. In the tallies, a charge of 0 or two equal charges count as too close to tell."], "members": [{"member": "Li", "r²SCAN": -2.0, "HSE06": -2.0, "DD-RSH-CAM": -2.0}, {"member": "Be", "r²SCAN": -1.0, "HSE06": -1.0, "DD-RSH-CAM": -1.0}, {"member": "C", "r²SCAN": 1.0, "HSE06": 1.0, "DD-RSH-CAM": 1.0}, {"member": "Na", "r²SCAN": -2.0}, {"member": "Mg", "note": "It has no larger supercell.", "r²SCAN": -1.0, "HSE06": -1.0, "DD-RSH-CAM": -1.0}, {"member": "Al", "r²SCAN": 0.0, "HSE06": 0.0, "DD-RSH-CAM": 0.0}, {"member": "Si", "r²SCAN": 1.0, "HSE06": 1.0, "DD-RSH-CAM": 1.0}, {"member": "P", "r²SCAN": 2.0, "HSE06": 2.0, "DD-RSH-CAM": 2.0}, {"member": "K", "note": "HSE06 isn't given the part of the larger supercell's change that it has already gained.", "r²SCAN": -1.0, "HSE06": -1.0, "DD-RSH-CAM": -1.0}, {"member": "Ca", "r²SCAN": -1.0, "HSE06": -1.0, "DD-RSH-CAM": -1.0}, {"member": "Sc", "r²SCAN": 0.0, "HSE06": 0.0, "DD-RSH-CAM": 0.0}, {"member": "Ti", "r²SCAN": 1.0, "HSE06": 1.0, "DD-RSH-CAM": 1.0}, {"member": "V", "r²SCAN": 0.0, "HSE06": 0.0, "DD-RSH-CAM": 0.0}, {"member": "Mn", "r²SCAN": 0.0, "HSE06": -1.0, "DD-RSH-CAM": -1.0}, {"member": "Fe", "r²SCAN": 0.0, "HSE06": 0.0, "DD-RSH-CAM": 0.0}, {"member": "Co", "r²SCAN": -1.0, "HSE06": -1.0, "DD-RSH-CAM": -1.0}, {"member": "Ni", "r²SCAN": 0.0, "HSE06": -1.0, "DD-RSH-CAM": -1.0}, {"member": "Cu", "r²SCAN": -1.0, "HSE06": -1.0, "DD-RSH-CAM": -1.0}, {"member": "Zn", "r²SCAN": -1.0, "HSE06": -1.0, "DD-RSH-CAM": -1.0}, {"member": "Ga", "r²SCAN": 0.0, "HSE06": 0.0, "DD-RSH-CAM": 0.0}, {"member": "Ge", "r²SCAN": 1.0, "HSE06": 1.0, "DD-RSH-CAM": 1.0}, {"member": "As", "r²SCAN": 2.0, "HSE06": 2.0, "DD-RSH-CAM": 2.0}, {"member": "Sr", "r²SCAN": -1.0}, {"member": "Y", "r²SCAN": 0.0, "HSE06": 0.0, "DD-RSH-CAM": 0.0}, {"member": "Zr", "r²SCAN": 1.0, "HSE06": 1.0, "DD-RSH-CAM": 1.0}, {"member": "Nb", "r²SCAN": 1.0, "HSE06": 1.0, "DD-RSH-CAM": 1.0}, {"member": "Mo", "r²SCAN": 1.0, "HSE06": 1.0, "DD-RSH-CAM": 1.0}, {"member": "Ru", "r²SCAN": 1.0, "HSE06": 1.0, "DD-RSH-CAM": 1.0}, {"member": "Rh", "r²SCAN": 0.0, "HSE06": 0.0, "DD-RSH-CAM": 0.0}, {"member": "Pd", "r²SCAN": 0.0, "HSE06": 0.0, "DD-RSH-CAM": 0.0}, {"member": "Cd", "r²SCAN": -1.0, "HSE06": -1.0, "DD-RSH-CAM": -1.0}, {"member": "Sn", "r²SCAN": 1.0, "HSE06": 1.0, "DD-RSH-CAM": 1.0}, {"member": "Sb", "r²SCAN": 2.0, "HSE06": 2.0, "DD-RSH-CAM": 2.0}, {"member": "Ba", "note": "HSE06 isn't given the part of the larger supercell's change that it has already gained.", "r²SCAN": -1.0, "HSE06": -1.0, "DD-RSH-CAM": -1.0}, {"member": "La", "r²SCAN": 0.0, "HSE06": 0.0, "DD-RSH-CAM": 0.0}, {"member": "Ce", "r²SCAN": 1.0, "HSE06": 1.0, "DD-RSH-CAM": 1.0}, {"member": "Gd", "note": "Its 4f electrons are held in the core.", "r²SCAN": 0.0, "HSE06": 0.0, "DD-RSH-CAM": 0.0}, {"member": "Er", "note": "Its 4f electrons are held in the core.", "r²SCAN": 0.0, "HSE06": 0.0, "DD-RSH-CAM": 0.0}, {"member": "Hf", "r²SCAN": 1.0, "HSE06": 1.0, "DD-RSH-CAM": 1.0}, {"member": "Ta", "r²SCAN": 1.0, "HSE06": 1.0, "DD-RSH-CAM": 1.0}, {"member": "W", "r²SCAN": 1.0, "HSE06": 1.0, "DD-RSH-CAM": 1.0}, {"member": "Ir", "r²SCAN": 1.0, "HSE06": 0.0, "DD-RSH-CAM": 0.0}, {"member": "Pt", "r²SCAN": 0.0, "HSE06": 0.0, "DD-RSH-CAM": 0.0}, {"member": "Au", "r²SCAN": 0.0, "HSE06": -1.0, "DD-RSH-CAM": -1.0}, {"member": "Pb", "r²SCAN": 1.0, "HSE06": 1.0, "DD-RSH-CAM": 1.0}, {"member": "Bi", "r²SCAN": 1.0, "HSE06": 1.0, "DD-RSH-CAM": 2.0}], "agreement": {"all methods": {"on_each_member's_sign": {"agree": 28, "disagree": 0, "too_close_to_tell": 16}, "on_each_pair's_order": {"agree": 640, "disagree": 0, "too_close_to_tell": 306}}, "HSE06 against r²SCAN": {"on_each_member's_sign": {"agree": 28, "disagree": 0, "too_close_to_tell": 16}, "on_each_pair's_order": {"agree": 643, "disagree": 0, "too_close_to_tell": 303}, "mean_difference": -0.0909, "mean_absolute_difference_as_percent_of_the_mean_size": 12.1, "mean_absolute_difference_in_changes_between_members_as_percent_of_their_mean_size": 16.3}, "DD-RSH-CAM against r²SCAN": {"on_each_member's_sign": {"agree": 28, "disagree": 0, "too_close_to_tell": 16}, "on_each_pair's_order": {"agree": 640, "disagree": 0, "too_close_to_tell": 306}, "mean_difference": -0.0682, "mean_absolute_difference_as_percent_of_the_mean_size": 15.2, "mean_absolute_difference_in_changes_between_members_as_percent_of_their_mean_size": 20.7}}}, {"quantity": "the distance from the guest to its nearest atom at that charge, in Å", "methods_and_checks": ["It is VASP's, in the first supercell, after a search in PBEsol, and wasn't checked against measurement. Each functional relaxes from the last one's structure, and stops once it's predicted to gain under 8 meV more (16 in r²SCAN, after its first step), so distances may be a few hundredths of an Å off its own minimum, or still the last one's."], "members": [{"member": "Li", "r²SCAN": 1.73}, {"member": "Be", "r²SCAN": 1.65}, {"member": "C", "r²SCAN": 1.51}, {"member": "Na", "r²SCAN": 1.86}, {"member": "Mg", "note": "It has no larger supercell.", "r²SCAN": 1.8}, {"member": "Al", "r²SCAN": 1.73}, {"member": "Si", "r²SCAN": 1.67}, {"member": "P", "r²SCAN": 1.61}, {"member": "K", "note": "HSE06 isn't given the part of the larger supercell's change that it has already gained.", "r²SCAN": 1.92}, {"member": "Ca", "r²SCAN": 1.95}, {"member": "Sc", "r²SCAN": 1.87}, {"member": "Ti", "r²SCAN": 1.8}, {"member": "V", "r²SCAN": 1.81}, {"member": "Mn", "r²SCAN": 1.77}, {"member": "Fe", "r²SCAN": 1.8}, {"member": "Co", "r²SCAN": 1.81}, {"member": "Ni", "r²SCAN": 1.78}, {"member": "Cu", "r²SCAN": 1.8}, {"member": "Zn", "r²SCAN": 1.81}, {"member": "Ga", "r²SCAN": 1.79}, {"member": "Ge", "r²SCAN": 1.76}, {"member": "As", "r²SCAN": 1.73}, {"member": "Sr", "r²SCAN": 2.01}, {"member": "Y", "r²SCAN": 1.95}, {"member": "Zr", "r²SCAN": 1.89}, {"member": "Nb", "r²SCAN": 1.87}, {"member": "Mo", "r²SCAN": 1.85}, {"member": "Ru", "r²SCAN": 1.83}, {"member": "Rh", "r²SCAN": 1.88}, {"member": "Pd", "r²SCAN": 1.89}, {"member": "Cd", "r²SCAN": 1.93}, {"member": "Sn", "r²SCAN": 1.88}, {"member": "Sb", "r²SCAN": 1.86}, {"member": "Ba", "note": "HSE06 isn't given the part of the larger supercell's change that it has already gained.", "r²SCAN": 2.07}, {"member": "La", "r²SCAN": 2.02}, {"member": "Ce", "r²SCAN": 1.98}, {"member": "Gd", "note": "Its 4f electrons are held in the core.", "r²SCAN": 1.98}, {"member": "Er", "note": "Its 4f electrons are held in the core.", "r²SCAN": 1.95}, {"member": "Hf", "r²SCAN": 1.88}, {"member": "Ta", "r²SCAN": 1.86}, {"member": "W", "r²SCAN": 1.87}, {"member": "Ir", "r²SCAN": 1.86}, {"member": "Pt", "r²SCAN": 1.89}, {"member": "Au", "r²SCAN": 1.92}, {"member": "Pb", "r²SCAN": 1.93}, {"member": "Bi", "r²SCAN": 1.97}]}]}